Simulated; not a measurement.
{"formula": "Sr3Ir2O7", "space_group": "P2/c", "property": "effective masses", "method": {"name": "r²SCAN without spin–orbit coupling or phonons, as the bare bands' conductivity masses, averaged over each edge's carriers at 300 K", "program": "The DFT code and BoltzTraP2 26.3.1", "known_error": "We have no test on magnets or on bands as narrow as its electrons', whose masses depend strongly on the functional, and whose real carriers often hop as small polarons."}, "notes": ["A carrier's mass is the harmonic mean over directions.", "The distance to the next band is the least at one k-point, among the states within 0.1 eV of the edge.", "The moments are held in their order, which a real crystal may have lost at 300 K. Another order, even of nearly the same energy, can halve or double a heavy mass.", "Values are capped at 50 mₑ. A heavier mass is only rough, and the interpolation's noise can make it far too light.", "The remaining notes are on the crystal's structure and ground state.", "With spin–orbit coupling a gap in r²SCAN is usually too narrow, so it needn't be nearer the real one than the gap without.", "The magnetic orders were compared without spin–orbit coupling, which is strong on Ir, and can change which is lowest.", "r²SCAN can choose the wrong magnetic order, or give one to a crystal that really has none."], "caution": "Some of these results are doubtful; see the notes after them.", "values": {"electron_mass_mₑ": 5.3, "electron_masses_by_direction_mₑ": {"along c": 2.7, "along b": 5.8, "normal to the bc plane": 45}, "electron_density_of_states_mass_mₑ": 10, "effective_density_of_conduction_states_at_300_K_per_cm3": 8.2e+20, "distance_to_the_next_conduction_band_of_its_spin_eV": 0.0, "hole_mass_mₑ": 0.97, "hole_masses_by_direction_mₑ": {"along c": 0.61, "along b": 0.69, "normal to the bc plane": "over 50"}, "hole_density_of_states_mass_mₑ": 4.4, "effective_density_of_valence_states_at_300_K_per_cm3": 2.3e+20, "distance_to_the_next_valence_band_of_its_spin_eV": 0.0}, "structure": {"cell": {"a": 10.825, "b": 5.516, "c": 5.496, "beta": 104.43}, "sites": [["Sr", "2e", 0, 0.2436, 0.25], ["Sr", "4g", 0.3744, 0.251, 0.4415], ["Ir", "4g", 0.1947, 0.2517, 0.8459], ["O", "2e", 0, 0.7717, 0.25], ["O", "4g", 0.1886, 0.4418, 0.5357], ["O", "4g", 0.1975, 0.0587, 0.1551], ["O", "4g", 0.388, 0.2555, 0.9416]], "relaxed_in": "r²SCAN", "starting_structure": "a calculated one from the Materials Project"}, "ground_state": {"method": "r²SCAN", "program": "dft", "energy_above_hull_meV_per_atom": 30, "magnetic_order": "antiferromagnetic"}, "notes_on_the_results": {"notes": ["Spin–orbit coupling, which is left out, takes much of r²SCAN's gap, so the real masses may be far from these, and even several times lighter.", "Holes: 0.61 mₑ along c, 0.69 along b and over 110 normal to the bc plane, with a harmonic mean of 0.97. Their density-of-states mass, with all bands and valleys, is 4.36 mₑ. At the edge's own wavevector, the next band of its spin lies 0.10 eV lower. Among the states within 0.1 eV of the edge, that vertical distance falls to zero.", "HSE06 puts a band edge in another valley, so the masses may differ from these.", "The gap of these bands, 0.13 eV, is well under HSE06's, 1.34, but HSE06 can overstate the gaps of such compounds, so either may be the nearer.", "The real crystal may be a metal, without these band edges.", "The magnetic cell is twice as large as the crystal's primitive cell. That folds the bands, so the next band can be the same one, brought from another wavevector.", "The interpolation failed our checks on a uniform k-mesh of 96 points, so these masses are from one of 264, with any finer points near the band edges.", "The remaining notes are on the crystal's structure and ground state.", "The crystal's relaxation began in space group Ccce with 24 atoms in the primitive cell, and didn't keep that symmetry.", "Without a U, the gap in r²SCAN of a compound with moments on an open d shell can be several times too narrow.", "Spin–orbit coupling takes the ground state's largest spin moment from 0.35 to 0.12 μB."]}, "run_times": {"this_property": ["r²SCAN single point with band energies, 19 runs (48 atoms, 160 k-points, spin-polarised): from 82 s (bands at 2 k-points) to 5.5 min (bands at 320 k-points) on 16 vCPUs (AMD EPYC), summing to 69 min.", "BoltzTraP2, band interpolation and Boltzmann transport (48 atoms, 32 bands, 693 irreducible k-points): 28 s on 4 vCPUs (AMD EPYC).", "BoltzTraP2, band interpolation and Boltzmann transport (48 atoms, 32 bands, 2,101 irreducible k-points): 1.7 min on 32 vCPUs (Intel Xeon).", "Together these used 19 vCPU-hours."]}}